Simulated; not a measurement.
{"defect": "one of the stack's own Si–Si bonds", "passivant": "2 F", "place": "1.6 Å into the Si₀.₇₅Ge₀.₂₅ from interface 1, strained Si₀.₇₅Ge₀.₂₅(001) under SiO₂", "stack": "SiO₂ on strained Si₀.₇₅Ge₀.₂₅(001)", "series": ["the passivants of one bond (at Si89–Si104, one of the stack's own Si–Si bonds) in a stack of SiO₂ on strained Si₀.₇₅Ge₀.₂₅(001), by the passivant"], "model": "The clean cell has 208 atoms and is 10.9 × 10.9 Å in the plane. It repeats 18 Å of Si₀.₇₅Ge₀.₂₅ and 12 Å of amorphous SiO₂, with no vacuum. In the plane the Si₀.₇₅Ge₀.₂₅ has r²SCAN's lattice constant of Si (a = 5.444 Å). The alloy is ordered, but its atoms that bond to the film's anions are all Si, and so are those that bear H. Its band edges are those of a 16-atom cell of another order, which in r²SCAN lay within 0.06 eV (about 10% of the gap) of the mean of six random 64-atom ones. The film is one small, fully bonded network of about 2.2 g/cm³, which stands in for the glass. The channel's atoms with one, two and three bonds to O number 2, 5 and 2 at interface 1, and 2, 5 and 0 at interface 2. The cell has the bonds of a model of SiO₂ on Si(001). That is one of 48 networks that were annealed by switching bonds under a model of springs, with six H atoms on chosen sorts of site. The learned potential PET-MAD relaxed the lowest, and r²SCAN chose among eight for a low energy, a clean gap, a small field in the channel and a usual density. The cell was aged until 47 anneals and pushes with PET-MAD proposed nothing that r²SCAN put 0.01 eV lower. r²SCAN then relaxed its atoms and its period. A real interface has many local structures, and this is only one. The disorder of so small a cell leaves a built-in field of about 0.5 V/nm in the film, in HSE06, which shifts its levels with depth. The alloy's order has two planes of pure Si and two of half Ge in turn, which a trend with depth will follow. The three planes beside interface 2 have no Ge.", "method": "Plane-wave PAW DFT in our DFT code, with waves that fade out about a cutoff of 510 eV and end at 561, the one k-point (¼, ¼, ¼) and 0.01 eV of Gaussian smearing. The meta-GGA r²SCAN and the screened hybrid HSE06 each relaxed all the atoms, at a fixed lattice. The learned potential PET-MAD, which knows no charge, relaxed 44 starts of the bare defect and 100 with the passivant, and proposed their forms. Rough neutral single points, and then the relaxed states' orbitals, suggested which charges could be stable with the Fermi level between about -1.6 and 2.5 eV on HSE06's scale below. No charge past ±4 was tried, nor past ±2 in a cell that differs from the clean one only by an O atom or an added H. r²SCAN relaxed the likeliest forms, and any that were built by rule, with the charge +2, +1 or 0 when bare and +2, +1 or 0 with the passivant. In each charge that the bare defect or the passivated one held, it also relaxed any new form among the lowest two that another learned potential found from those forms and 32 or more distortions. For the bare and the passivated defect that search had two rounds, whose starts and forms are counted together, repeats included. The second had more and other distortions, and handed up to twice as many forms to r²SCAN. HSE06 relaxed the lowest of them, and further starts. Each charge's lowest state was then solved again with a free spin and a search for lower electronic states. A charge counts only if it stays at the defect, and its periodic images are removed by this study's own solution of Komsa and Pasquarello's model for layered dielectrics. The single points are only of the charges that HSE06 holds. So small a cell can't show a shallow level. A layer's band edges are calculated apart, in the same functional on a k-mesh, and lined up by the potential at its inner atoms. They are the bulk material's, and lack a thin layer's confinement, though a monolayer's are those of the lone sheet. A crystal's have r²SCAN's shift from spin–orbit coupling, which nothing else has, and a glass's lie in the tails of its bands. No energy has vibrations or temperature.", "known_errors": "Against 10 measured activation energies of H₂'s reaction with dangling bonds and of the H's loss, with zero-point terms, HSE06 was 0.35 eV off on average (16% of their size). That missed our marks, but beat predicting no change between like cases. The others' mean misses were: HISS 0.36 eV (17%), r²SCAN 0.39 eV (18%). At the Si and Ge of a channel, its barriers counted from H₂ in the gas were on average 0.33 eV too low (21%), and its energies to free an H atom 0.48 eV too high (18%). Some of the measured barriers count from H₂ dissolved in the oxide, which could move that first error by 0.1 eV (6%) either way. Those are all in Si, SiGe, SiC or SiO₂, and no other material's, passivant's or step's energy was checked. r²SCAN's anharmonic X–H stretches were on average 2.6% from 12 measured ones, some of them on free surfaces. That failed our check, as it did no better between like cases than predicting no change. Against 10 measured levels of dangling bonds at Si and SiC under SiO₂, HSE06 was 0.58 eV off on average (28% of the gap). That failed our check, as it did no better between like cases than predicting no change. On Si its +1/0 levels were on average 0.31 eV too low (28%), and its 0/−1 levels 0.13 eV too high (12%). On SiC those of a C adatom over a second-layer C, which may not be the measured centre, were 2.01 eV too high (62%). Against 46 measured levels of main-group defects in bulk crystals, placed in the middle of such stacks' channels, HSE06 gave a value for 43, and was 0.13 eV off on average (7% of the gap). That missed our marks, but beat predicting no change between like cases. Against 24 measured levels of transition metals placed likewise, HSE06 was 0.18 eV off on average (13% of the gap). That passed our check. Against 9 measured levels in insulators, which are less surely assigned, HSE06 gave a value for 7, and was 0.54 eV off on average (8% of the insulator's calculated gap), mostly too low. That missed our marks, but beat predicting no change between like cases. Against 36 measured valence offsets at insulators, HSE06 was 0.73 eV off on average (36% of their size), mostly too low. That missed our marks, but beat predicting no change between like cases. HSE06's isotropic hyperfine couplings were a median of 22% from 9 measured ones. That missed our marks, but beat predicting no change between like cases. A 4×4 k-mesh moved r²SCAN's formation energies of seven defects by up to 0.03 eV (about 1%) in a stack on Si that is 12 Å wide, and a Si vacancy's by 0.18 eV (about 5%) in one of 11 Å. The search for forms had one round unless the method says two, and it can miss a lower one, above all in a glass. After one round, a harder search put some charge over 0.1 eV lower in r²SCAN in 18 of 70 random defects, by 0.55 eV on average (19% of those formation energies) and up to 1.3. After two, a third round did so in 8 of 50 others, by 0.47 eV on average (23% of those formation energies) and up to 1.0. A state with fewer than two unpaired electrons had our DFT code's light search for lower electronic states, and its standard one lowered none of 180 such states. In 139 defects, VASP's r²SCAN levels on the same structures differed by 0.02 eV on average (0.8% of the first layer's HSE06 gap). In 73 cases drawn at random, a wider search from another seed found a passivated form over 0.1 eV lower in r²SCAN for 21, by up to 3.44 eV (74% of its binding energy). In 69 cases, VASP's r²SCAN binding energy on the same structures differed by 0.03 eV on average (0.5%).", "notes": ["The lone interstitial: In HSE06's charge +1 it brings the new bonds Si55–F209 and Si64–F209. In HSE06's charge −1 it brings the new bond Si40–F209.", "Bare: At a level outside the gap of Si₀.₇₅Ge₀.₂₅, one of the two charges would in time give its carrier to those bands. It stays at the defect here, since this thin cell's gap is wider or its own atoms hold it.", "With the passivant: Other charges were tried only in r²SCAN, which gave none that HSE06 took up. This cell can't show a shallow level.", "With the passivant: In charge 0 it lies 0.6 Å into the Si₀.₇₅Ge₀.₂₅ from interface 1, strained Si₀.₇₅Ge₀.₂₅(001) under SiO₂."], "conventions": "Edges, levels and orbitals count from each functional's own valence edge of Si₀.₇₅Ge₀.₂₅, where that layer comes nearest to the bare defect, though a lone interstitial inside that layer counts from the edge at its own place. A built-in field makes that edge vary with depth, which moves any energy that changes the charge. A binding energy is what it takes to remove the passivant, and a reaction energy is negative where passivation gives energy off. An energy at an edge or at mid-gap has the Fermi level there in Si₀.₇₅Ge₀.₂₅, and each defect in its lowest held charge. Atoms keep their numbers in the clean stack, added ones follow those, and z runs across the layers. Each near atom is at its periodic image nearest the defect, so a bond may cross the cell's edge. An IAO charge is an atom's charge in our DFT code's intrinsic atomic orbitals.", "band_edges_eV": {"HSE06": {"Si₀.₇₅Ge₀.₂₅": {"valence": 0.0, "conduction": 0.91}, "amorphous SiO₂": {"valence": -3.74, "conduction": 3.73}}, "HISS": {"Si₀.₇₅Ge₀.₂₅": {"valence": 0.0, "conduction": 1.17}, "amorphous SiO₂": {"valence": -4.26, "conduction": 4.28}}, "TASK": {"Si₀.₇₅Ge₀.₂₅": {"valence": 0.0, "conduction": 0.84}, "amorphous SiO₂": {"valence": -3.56, "conduction": 4.93}}, "r²SCAN": {"Si₀.₇₅Ge₀.₂₅": {"valence": 0.0, "conduction": 0.57}, "amorphous SiO₂": {"valence": -3.14, "conduction": 3.22}}, "G₀W₀ from HSE06, in the bulk crystal, on HSE06's scale, with no like correction to the defect's levels": {"known_error": "G₀W₀'s edges aren't shown to be better than the hybrids'. It has no vertex terms or vibrations, its gap of Si is 1.41 eV, or 26% over the 1.12 measured at room temperature, and a start from r²SCAN made seven crystals' gaps 6 to 15% narrower.", "Si₀.₇₅Ge₀.₂₅": {"valence": -0.55, "conduction": 0.63}}}, "binding_energy_eV": {"against 2 free F atoms": {"with both in charge 0": {"HSE06": 9.21, "HISS": 9.47, "r²SCAN": 9.74}, "at the valence edge": {"HSE06": 9.21, "HISS": 9.47, "r²SCAN": 9.74}, "at mid-gap": {"HSE06": 9.21, "HISS": 9.47, "r²SCAN": 9.74}, "at the conduction edge": {"HSE06": 9.21, "HISS": 9.47, "r²SCAN": 9.74}}, "against 2 separate atoms of interstitial F, as found at one place 8.4 Å into the Si₀.₇₅Ge₀.₂₅": {"at the valence edge, where HSE06 gives that the charge +1": {"HSE06": 3.17, "r²SCAN": 3.68}, "at mid-gap, where HSE06 gives that the charge +1": {"HSE06": 4.08, "r²SCAN": 4.25}, "at the conduction edge, where HSE06 gives that the charge −1": {"HSE06": 3.61, "r²SCAN": 3.9}}}, "reaction_energy_at_mid-gap_eV": {"exchanging atoms with F₂ molecules": {"HSE06": -7.65, "HISS": -8.18, "r²SCAN": -8.03}, "from 2 HF, giving off H₂": {"HSE06": -1.84, "HISS": -2.09, "r²SCAN": -2.39}}, "effect on the gap of Si₀.₇₅Ge₀.₂₅": {"bare, it is neutral across the gap; with the passivant, it is neutral across the gap": ["HSE06", "HISS", "r²SCAN"]}, "lowest_held_charges_as_the_Fermi_level_rises_through_that_gap": {"bare": {"HSE06": ["0"], "HISS": ["0"], "TASK": ["0"], "r²SCAN": ["0"]}, "passivated": {"HSE06": ["0"], "HISS": ["0"], "r²SCAN": ["0"]}}, "charge_transition_levels_eV": {"bare": {"+2/+1, which are never the lowest together in HSE06": {"HSE06": -0.3, "HISS": -0.19, "TASK": -0.76, "r²SCAN": -0.55}, "+2/0": {"HSE06": -0.71, "HISS": -0.61, "TASK": -1.23, "r²SCAN": -0.93}, "+1/0, which are never the lowest together in HSE06": {"HSE06": -1.12, "HISS": -1.02, "TASK": -1.71, "r²SCAN": -1.32}}, "passivated": "No deep level was found."}, "agreement_of_the_functionals": {"spread_of_the_binding_energy_at_mid-gap": "0.53 eV, or 6% of HSE06's binding energy", "all_give_the_reaction_with_the_elements_one_sign": true, "all_give_one_effect_on_the_gap": true}, "bare_at_mid-gap_in_HSE06": [{"charge": "0", "net_spin_moment_mu_B": 0, "atoms": [{"atom": "Si89", "bonds_angstrom": {"O107": 1.637, "Si83": 2.313, "Si104": 2.333, "Si86": 2.338}, "bond_angles_degrees": [101.9, 103.6, 106.2, 111.6, 112.7, 119.8], "iao_charge": 0.47, "iao_charge_in_the_clean_stack": 0.47}, {"atom": "Si104", "bonds_angstrom": {"O196": 1.64, "O144": 1.649, "Si96": 2.308, "Si89": 2.333}, "bond_angles_degrees": [104.4, 107.1, 107.2, 108.5, 109.8, 119.6], "iao_charge": 1.03, "iao_charge_in_the_clean_stack": 1.03}], "distances_across_the_defect_angstrom": {"Si89–Si104": 2.33}, "largest_move_of_a_host_atom_angstrom": {"within 5 Å": 0.0, "beyond": 0.01}, "included_correction_for_periodic_images_eV": 0.0}], "passivated_in_HSE06": [{"charge": "0", "net_spin_moment_mu_B": 0, "atoms": [{"atom": "F209", "bonds_angstrom": {"Si104": 1.593}, "iao_charge": -0.54}, {"atom": "F210", "bonds_angstrom": {"Si89": 1.621}, "iao_charge": -0.55}, {"atom": "Si89", "bonds_angstrom": {"O107": 1.606, "F210": 1.621, "Si83": 2.292, "Si86": 2.307}, "bond_angles_degrees": [102.5, 104.8, 108.7, 111.2, 111.4, 117.3], "iao_charge": 1.1, "iao_charge_in_the_clean_stack": 0.47}, {"atom": "Si104", "bonds_angstrom": {"F209": 1.593, "O144": 1.625, "O196": 1.631, "Ge103": 2.311}, "bond_angles_degrees": [101.2, 101.3, 104.8, 107.1, 118.4, 120.7], "iao_charge": 1.51, "iao_charge_in_the_clean_stack": 1.03}, {"atom": "Ge95", "bonds_angstrom": {"Si84": 2.367, "Si85": 2.373, "Si98": 2.393, "Si96": 2.433}, "bond_angles_degrees": [95.6, 102.3, 102.5, 106.8, 115.2, 134.8], "iao_charge": -0.22, "iao_charge_in_the_clean_stack": -0.18}, {"atom": "Ge103", "bonds_angstrom": {"Si104": 2.311, "Si105": 2.363, "Si96": 2.375, "Si125": 2.409}, "bond_angles_degrees": [97.8, 99.6, 103.5, 110.2, 119.0, 121.2], "iao_charge": -0.4, "iao_charge_in_the_clean_stack": -0.24}, {"atom": "Si96", "bonds_angstrom": {"Ge103": 2.375, "Si87": 2.399, "Si88": 2.41, "Ge95": 2.433}, "bond_angles_degrees": [95.7, 107.0, 108.5, 108.9, 109.3, 126.0], "iao_charge": 0.08, "iao_charge_in_the_clean_stack": -0.08}], "distances_across_the_defect_angstrom": {"Si89–Si104": 3.86}, "new_bonds_angstrom": {"Si89–F210": 1.62, "Ge95–Si96": 2.43, "Ge103–Si104": 2.31, "Si104–F209": 1.59}, "broken_bonds_angstrom": {"Si89–Si104": 3.86, "Ge95–Ge103": 3.56, "Si96–Si104": 3.68}, "largest_move_of_a_host_atom_angstrom": {"within 5 Å": 1.5, "beyond": 0.42}, "included_correction_for_periodic_images_eV": 0.0, "near_atoms_angstrom": {"Si104": [-0.73, -0.32, 1.01], "O144": [-1.0, 1.13, 0.33], "O196": [0.8, -0.9, 1.02], "F210": [0.32, -0.35, -1.55], "Si89": [1.39, 0.77, -2.02], "O107": [2.03, 1.45, -0.72], "F209": [-0.99, -0.1, 2.56], "Ge103": [-2.13, -2.11, 0.57], "Si101": [-2.09, 2.23, -0.22], "Si131": [1.38, -2.16, 1.89], "Si96": [-1.88, -2.45, -1.77], "Si97": [2.17, 2.87, 0.06], "Si87": [-2.62, -0.49, -2.94], "Si86": [0.16, 2.29, -3.24], "O204": [1.7, -1.59, 3.37], "O173": [-0.04, 2.28, 3.48], "O174": [-3.7, 0.23, 2.19], "Si88": [0.11, -3.22, -2.88], "Si83": [2.95, -0.48, -3.15], "Si125": [-1.27, -3.69, 2.16], "Si105": [-4.13, -1.14, 1.38], "Si134": [1.6, -0.31, 4.38], "O179": [0.07, 0.0, 4.82], "Si122": [-0.79, 1.36, 4.6], "O169": [-2.35, 1.09, 4.34], "Si135": [-3.79, 0.68, 3.75], "Ge95": [-3.6, -4.16, -1.95], "Si85": [-2.47, 4.99, -3.1], "Si84": [-5.28, -3.05, -3.2], "Si98": [-5.11, -5.2, -0.41]}}], "higher_forms_with_the_passivant": {"charge 0": {"r²SCAN": [{"eV_higher": 0.85, "net_spin_moment_mu_B": 0, "new_bonds_angstrom": {"Si89–F209": 1.62, "Si104–F210": 1.62}, "broken_bonds_angstrom": {"Si89–Si104": 3.67}}, {"eV_higher": 1.22, "net_spin_moment_mu_B": 0, "new_bonds_angstrom": {"Si89–F209": 1.64, "Si104–F210": 1.62}, "broken_bonds_angstrom": {"Si89–Si104": 3.76}}, {"eV_higher": 1.25, "net_spin_moment_mu_B": 0, "new_bonds_angstrom": {"Si89–F210": 1.64, "Si104–F209": 1.61}, "broken_bonds_angstrom": {"Si89–Si104": 3.48}}]}}, "charges_tried_and_not_held_with_the_passivant": {"r²SCAN": {"+2": "a hole lay in the stack's own filled states, wholly or in part", "+1": "a hole lay in the stack's own filled states, wholly or in part"}}, "run_times": ["r²SCAN relaxation in our DFT code, 16 runs (208 atoms): 37 to 334 s each on 16 vCPUs (AMD EPYC, Intel Xeon).", "search of the defect's forms with the learned potential PET-MAD, 6 runs (208 to 210 atoms): 174 to 520 s each on 16 vCPUs (AMD EPYC).", "r²SCAN single point with a search for lower states in our DFT code, 7 runs (208 atoms): 97 to 326 s each on 16 vCPUs (AMD EPYC, Intel Xeon).", "r²SCAN rough single points on the proposed forms in our DFT code, 15 runs (208 to 210 atoms): 49 to 183 s each on 16 vCPUs (AMD EPYC, AMD EPYC 9755, Intel Xeon, Intel Xeon 6975P-C).", "relaxations with a learned potential, and not DFT, 12 runs (208 to 210 atoms): 5 to 20 s each on one shared H100.", "HSE06 relaxation in our DFT code, 2 runs (208 atoms): 221 to 522 s each on 16 vCPUs (AMD EPYC, Intel Xeon).", "HSE06 single point with a search for lower states in our DFT code, 4 runs (208 to 210 atoms): 30 to 34 s each on one H100.", "HSE06 relaxation in our DFT code, 3 runs (208 atoms): 15 to 25 s each on one H200.", "HSE06 single point with a search for lower states in our DFT code, 3 runs (208 atoms): 27 to 33 s each on one H200.", "HISS single point with a search for lower states in our DFT code, 4 runs (208 atoms): 42 to 58 s each on one H200.", "TASK single point with a search for lower states in our DFT code, 4 runs (208 atoms): 90 to 202 s each on 16 vCPUs (AMD EPYC, Intel Xeon).", "r²SCAN relaxation in our DFT code, 40 runs (208 to 210 atoms): 10 to 21 s each on one H100.", "r²SCAN single point with a search for lower states in our DFT code, 3 runs (209 to 210 atoms): 11 s each on one H100.", "HSE06 relaxation in our DFT code, 6 runs (209 to 210 atoms): 14 to 32 s each on one H100.", "HISS single point with a search for lower states in our DFT code (210 atoms): 45 s on one H100."]}